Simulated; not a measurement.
{"formula": "BaSrMg2", "space_group": "Cm", "property": "optical response and colour of a metal", "method": {"name": "r²SCAN", "program": "dft", "known_error": "In our tests on 21 metals, its reflectance near 633 nm missed the measured one by 4 percentage points in the median, but by 19 to 28 in copper, TiN and AuAl₂, and in an earlier test by 38 in VN."}, "notes": ["The spectrum is that of independent particles, without local fields or spin–orbit coupling. The free electrons' damping isn't calculated, but taken as 0.1 eV. The transitions between bands are smeared by 0.1 eV, and their lifetimes, which would smooth peaks and dips, are left out.", "A reflectance is a flat surface's at normal incidence, and the colour is that of its mirror reflection in daylight. They and ε are means over polarisations. The film is free-standing and has that mean ε, and the sunlight is AM1.5G. The sphere is far smaller than the wavelength, and a value for a range is a mean over photon energy.", "The lowest plasmon is taken as the first energy at which ε₁ rises through zero with an ε₂ under 2, or under 5 if that zero is sharp. The strongest peak of energy loss can lie far higher. Over 8 eV ε₁ often grazes zero, so the plasmon can be many eV wide, and another zero could have counted. Its energy hasn't been tested against measurement."], "caution": "The crystal's structure or ground state is in some doubt; see the notes after the results.", "structure": {"cell": {"a": 13.621, "b": 4.024, "c": 6.215, "beta": 113.56}, "sites": [["Ba", "2a", 0, 0, 0], ["Sr", "2a", 0.1988, 0, 0.6722], ["Mg", "2a", 0.4433, 0, 0.4524], ["Mg", "2a", 0.7595, 0, 0.2281]], "relaxed_in": "r²SCAN", "starting_structure": "a calculated one from the Alexandria database"}, "values": {"unscreened_plasma_energy_of_free_electrons_eV": 3.35, "least_unscreened_plasma_energy_over_polarisations_eV": 2.87, "polarisation_of_plasmon_and_onset": "in the direction in which the crystal conducts best", "lowest_plasmon_eV": 8.31, "interband_onset_eV": null, "reflectance_percent": {"450 nm": 55, "550 nm": 59, "633 nm": 60, "650 nm": 62}, "permittivity_at_633_nm": {"ε1": -6.7, "ε2": 9.7}, "interband_ε2": {"0.5 eV": 63, "0.75 eV": 45, "1 eV": 33, "1.25 eV": 19, "1.5 eV": 15, "2 eV": 9.7, "3 eV": 5.7, "5 eV": 1.9}, "plasmonic_quality_−ε1/ε2_at_633_nm": 0.69, "colour_CIELAB": {"L*": 81, "a*": 0, "b*": 3, "C*": 3}, "sunlight_absorbed_by_an_opaque_piece_percent": 35, "daylight_through_a_10_nm_film_percent": 42, "width_of_hyperbolic_range_eV": 0.0, "absorption_of_a_small_sphere_in_water_um2_per_um3": {"400 to 700 nm": 33, "700 to 1350 nm": 6.6}, "mean_interband_ε2_from_800_to_2500_nm": 33}, "ground_state": {"method": "r²SCAN", "program": "dft", "energy_above_hull_meV_per_atom": 72, "magnetic_order": "none"}, "notes_on_the_results": {"notes": ["The free electrons' plasma energy is 3.35 eV (3.8 along b, 3.3 perpendicular to the bc plane and 2.9 along c). The plasmon is given for light polarised in the direction in which the crystal conducts best. With the transitions between bands, the lowest plasmon lies at 8.31 eV, where that polarisation's ε₁ rises through zero and ε₂, with the free electrons' part, is 0.31.", "For light polarised in the direction in which the crystal conducts best, the ε₂ of the transitions between bands is already over 1 at 0.3 eV, the lowest energy that is looked at, so no onset is given. A clear window, in which it stays under 1 just above the plasmon, is looked for only where the plasmon lies under 5 eV.", "At 633 nm, by axis, ε is −9.3 + 9.9i along b, −7.1 + 9.1i nearly perpendicular to the bc plane and −3.8 + 10i at 9° from c. Depending on the polarisation, the reflectance runs from 52 to 67%, a contrast of 15 points.", "Between 0.5 and 5 eV, a small sphere of it in water absorbs with its most prominent peak at 4.96 eV, where its cross-section for each volume is 189 μm² per μm³ and ε is −2.6 + 1.6i for the polarisation that absorbs most. The sphere's plasmon needs ε₁ near −3.5 and a small ε₂.", "The remaining notes are on the crystal's structure and ground state.", "Another structure of this formula, one from Alexandria in space group Fm-3m, lies 34 meV per atom below the crystal."]}, "run_times": {"this_property": ["r²SCAN single point with independent-particle optics (4 atoms, 432 k-points, 73 bands, k·p interpolation between the k-points): 90 s on 4 vCPUs (Intel Xeon)."]}}